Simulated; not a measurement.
{"formula": "BaSrGe", "space_group": "Pnma", "property": "Seebeck coefficient against doping and temperature", "of": {"carriers": "holes"}, "method": {"name": "Boltzmann equation at a constant relaxation time, on HSE06's bands with spin–orbit coupling, as our own script fitted them to its levels and r²SCAN's", "program": "The DFT code and BoltzTraP2 26.3.1", "known_error": "In our tests on 16 doped crystals with gaps under 1 eV in r²SCAN, it missed 66 measured coefficients by 20 μV/K in the median, and nine in ten by under 70. Our checks add no k-points between the lines that a note describes, so a value can occasionally be off by several times what they show, above all where many bands cross near an edge, as in a supercell."}, "notes": ["The undoped values hang on the gap, and the coefficient above all on the assumption that electrons and holes have the same relaxation time. At 300 K they hold only for a perfect crystal, since a real one's defects can outnumber so few carriers.", "Each mass is that of one parabolic band with as many holes and the same conductivity or Seebeck coefficient. Those are of the holes alone, and count the undoped crystal's own among them.", "The values without an axis are for grains of all orientations side by side.", "While one sign of carrier conducts, the coefficient depends on how the relaxation time changes with energy, and not on its length. The second set of values has scattering in proportion to the density of states, which in doped crystals missed measurements by more, nearly always falling short, and sometimes had the wrong sign.", "Doping only moves the Fermi level in the static crystal's bands, which is crude at 10²¹ per cm³. Phonon drag and polarons are left out, and whether the crystal can be so doped or so heated isn't calculated."], "caution": "Some of these results are doubtful; see the notes after them.", "structure": {"cell": {"a": 8.626, "b": 5.272, "c": 9.626}, "sites": [["Ba", "4c", 0.0257, 0.25, 0.1753], ["Sr", "4c", 0.1447, 0.25, 0.5796], ["Ge", "4c", 0.2671, 0.25, 0.8978]], "relaxed_in": "r²SCAN", "starting_structure": "a calculated one from the Open Quantum Materials Database"}, "values": {"net_doping_per_cm3": [1e+18, 1e+19, 1e+20, 1e+21], "seebeck_coefficient_microvolt_per_K": {"300 K": [392, 203, 65, 38], "600 K": [245, 293, 130, 68], "900 K": [-44, 204, 198, 99]}, "seebeck_coefficient_with_scattering_by_density_of_states_microvolt_per_K": {"300 K": [338, 152, 19, -65], "600 K": [13, 220, 59, -58], "900 K": [-160, 14, 105, -31]}, "seebeck_coefficient_by_axis_microvolt_per_K": {"a": {"300 K": [414, 225, 90, 45], "600 K": [223, 332, 172, 84], "900 K": [-46, 231, 243, 123]}, "b": {"300 K": [388, 199, 59, 25], "600 K": [266, 284, 118, 47], "900 K": [-22, 208, 180, 74]}, "c": {"300 K": [412, 222, 83, 86], "600 K": [107, 318, 160, 127], "900 K": [-156, 138, 248, 159]}}, "conductivity_over_relaxation_time_1e18_per_ohm_m_s": {"300 K": [0.1, 0.95, 6.7, 23], "600 K": [0.12, 0.72, 5.5, 21], "900 K": [0.54, 0.66, 3.9, 17]}, "conductivity_over_relaxation_time_by_axis_1e18_per_ohm_m_s": {"a": {"300 K": [0.03, 0.3, 2.8, 19], "600 K": [0.048, 0.28, 2.6, 16], "900 K": [0.27, 0.32, 2.0, 13]}, "b": {"300 K": [0.25, 2.4, 16, 40], "600 K": [0.27, 1.7, 12, 37], "900 K": [1.1, 1.4, 8.4, 32]}, "c": {"300 K": [0.019, 0.19, 1.7, 8.7], "600 K": [0.033, 0.17, 1.5, 8.6], "900 K": [0.22, 0.21, 1.2, 7.7]}}, "undoped_seebeck_coefficient_microvolt_per_K": {"300 K": -93, "600 K": -65, "900 K": -80}, "undoped_seebeck_coefficient_with_scattering_by_density_of_states_microvolt_per_K": {"300 K": -407, "600 K": -228, "900 K": -173}, "undoped_seebeck_coefficient_by_axis_microvolt_per_K": {"a": {"300 K": -260, "600 K": -116, "900 K": -84}, "b": {"300 K": -23, "600 K": -27, "900 K": -57}, "c": {"300 K": -375, "600 K": -225, "900 K": -184}}, "undoped_conductivity_over_relaxation_time_1e18_per_ohm_m_s": {"300 K": 0.0012, "600 K": 0.1, "900 K": 0.55}, "undoped_conductivity_over_relaxation_time_by_axis_1e18_per_ohm_m_s": {"a": {"300 K": 0.00049, "600 K": 0.045, "900 K": 0.28}, "b": {"300 K": 0.0028, "600 K": 0.22, "900 K": 1.1}, "c": {"300 K": 0.00039, "600 K": 0.038, "900 K": 0.24}}, "undoped_carriers_of_each_sign_per_cm3": {"300 K": 5000000000000000.0, "600 K": 5.4e+17, "900 K": 4.1e+18}, "fermi_level_below_the_valence_band_top_eV": {"300 K": [-0.06, 0.01, 0.13, 0.37], "600 K": [-0.16, -0.05, 0.1, 0.33], "900 K": [-0.22, -0.15, 0.04, 0.27]}, "conductivity_mass_in_electron_masses": {"300 K": [0.28, 0.3, 0.42, 1.2], "600 K": [0.39, 0.4, 0.51, 1.4], "900 K": [0.61, 0.62, 0.73, 1.6]}, "seebeck_mass_in_electron_masses": {"300 K": [0.46, 0.46, 0.48, 1.3], "600 K": [0.49, 0.5, 0.54, 1.2], "900 K": [0.63, 0.64, 0.69, 1.2]}, "highest_power_factor_over_relaxation_time_1e10_W_per_m_K2_s": {"300 K": 4.2, "600 K": null, "900 K": 17}, "doping_at_that_power_factor_per_cm3": {"300 K": 2e+19, "600 K": null, "900 K": 1e+21}, "seebeck_coefficient_at_that_power_factor_microvolt_per_K": {"300 K": 153, "600 K": null, "900 K": 99}, "with_a_coefficient_of_at_least_100_microvolt_per_K": {"highest_power_factor_over_relaxation_time_1e10_W_per_m_K2_s": {"900 K": 17}, "doping_at_that_power_factor_per_cm3": {"900 K": 9e+20}, "seebeck_coefficient_at_that_power_factor_microvolt_per_K": {"900 K": 101}}, "gap_of_these_bands_eV": 0.36}, "ground_state": {"method": "r²SCAN", "program": "dft", "energy_above_hull_meV_per_atom": 0, "magnetic_order": "none"}, "notes_on_the_results": {"notes": ["The bands are r²SCAN's, corrected by a fit to HSE06's own levels at 36 k-points. Near the edges the fit misses a point that is left out of it by about 7 meV, on average.", "The bands have a gap of 0.36 eV, against a gap of 0.19 eV in r²SCAN with spin–orbit coupling. HSE06 was made self-consistent on a thin k-mesh, which can widen a narrow gap by about 0.05 eV.", "Within 0.3 eV of their top, the valence bands have maxima at Γ (one valley).", "The sums count the calculated bands' states within 1.2 eV of the band edges, with BoltzTraP2's limit on the Fermi function's argument (fd._FD_XMAX) set to 60. For the second set, our script finds the mean squared velocity at each energy in bins of 0.005 meV, on up to eight randomly shifted k-meshes.", "BoltzTraP2 interpolated the bands from 344 k-points that symmetry leaves distinct, and misses further points near the edges by about 1 meV. The crystal's lattice planes lie up to 9.6 Å apart, so each k-point near a band edge was put on a line of 12 across the zone, at right angles to those planes. As a check, the sums were repeated with lines of half as many, and with a Fourier series that is smoother from one line to the next, each time with other random shifts. That changes the given tables of Seebeck coefficients and conductivities by 5% or less, with a coefficient's size taken as at least 86 μV/K and at most 500. Any that it changes by over 5%, or doesn't give, is null, as is an axis's coefficient wherever its conductivity is. So is any mass or power factor that rests on one, or itself changes by over 10%, or whose best doping isn't settled.", "The undoped crystal's own electrons and holes change the coefficient by 10 μV/K or more up to 10¹⁸ per cm³ at 600 K and up to 10¹⁹ at 900 K, and the second set's often at heavier doping and lower temperature too. Those values, of which some even have their sign reversed, hang on the gap, and on giving electrons and holes the same relaxation time.", "The highest power factor is sought among the dopings of 10¹⁷ to 10²¹ per cm³ that give the coefficient the carriers' own sign, and leave the Fermi level within 0.5 eV of the gap. At 900 K it is still rising at one of those limits. At 900 K its coefficient is under 100 μV/K in size, so the carriers' own conduction of heat would leave a poor thermoelectric.", "The remaining notes are on the crystal's structure and ground state.", "Learned potentials relaxed some other structures of this formula and put them higher, and DFT didn't calculate them, so one may still be lower.", "In r²SCAN, a gap as narrow as this crystal's is often half the real one, or less."]}, "run_times": {"this_property": ["r²SCAN+SOC single point with band energies, 8 runs (12 atoms, 54 k-points): from 20 s (bands at 6 k-points) to 59 s (bands at 20 k-points) on 16 vCPUs (Intel Xeon), summing to 4.6 min.", "Gaussian-process model of a hybrid's correction to the bands, 3 runs: 1 s each on 4 vCPUs (AMD EPYC), summing to 3 s.", "HSE06+SOC single point with band energies, 2 runs (12 atoms, 8 k-points, light settings): 3.2 min (bands at 18 k-points) and 3.7 min (bands at 12 k-points) on 16 vCPUs (Intel Xeon).", "r²SCAN+SOC single point with band energies, 3 runs (12 atoms, 54 k-points, bands at 84 k-points): 1.8 to 6.3 min each on 16 vCPUs (Intel Xeon), summing to 11 min.", "BoltzTraP2, band interpolation and Boltzmann transport, 3 runs (12 atoms, 14 bands): from 12 s (344 irreducible k-points) to 13 s (248 irreducible k-points) on 4 vCPUs (AMD EPYC), summing to 38 s.", "BoltzTraP2, band interpolation and search for valleys (12 atoms, 14 bands, 98 irreducible k-points): 4 s on 4 vCPUs (AMD EPYC).", "Together these used 6.1 vCPU-hours."]}}